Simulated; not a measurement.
{"formula": "InSe3", "space_group": "P1", "property": "point defect", "of": {"defect": "As on Se's site", "site": ["Se", "1a", 0.9793, 0.7258, 0.347]}, "method": {"name": "DD-RSH-CAM supercell at one k-point, with the atoms held where r²SCAN+rVV10 left them after a search in PBEsol, and corrected for its size", "program": "VASP 6.6.1, with our DFT code for the band gap and the permittivities, and pydefect 0.10.1 for the correction", "known_error": "Four deep acceptors' levels were 0.4 to 1.2 eV deeper than measured."}, "notes": ["Only the nearest neighbours are listed, so longer bonds may be left out."], "caution": "Some of these results are doubtful; see the notes after them.", "structure": {"cell": {"a": 4.102, "b": 7.622, "c": 8.078, "alpha": 67.22, "beta": 84, "gamma": 81}, "sites": [["In", "1a", 0, 0, 0], ["In", "1a", 0.4339, 0.4613, 0.7293], ["Se", "1a", 0.2597, 0.8247, 0.5396], ["Se", "1a", 0.4144, 0.5359, 0.2465], ["Se", "1a", 0.4706, 0.2672, 0.5252], ["Se", "1a", 0.5559, 0.9015, 0.8641], ["Se", "1a", 0.9059, 0.3609, 0.9621], ["Se", "1a", 0.9793, 0.7258, 0.347]], "relaxed_in": "r²SCAN+rVV10", "starting_structure": "a calculated one from the Alexandria database"}, "values": {"host_band_gap_eV": 1.59, "stable_charges": [0, -1], "further_charges_may_be_stable": true, "transition_levels": [{"charges": "0/-1", "above_valence_band_eV": 0.51, "below_conduction_band_eV": 1.08}]}, "ground_state": {"method": "r²SCAN+rVV10", "program": "our DFT code", "energy_above_hull_meV_per_atom": 85, "magnetic_order": "none"}, "notes_on_the_results": {"notes": ["Charges from +1 to −1 were calculated, in a supercell of 48 atoms whose images lie 10.9 Å apart. There, at one mean-value k-point, away from Γ, VASP relaxed eleven defect structures with PBEsol, and then, with r²SCAN+rVV10, the best at each charge that the defect held. A relaxation stops, often at its first step in the second functional, once it is predicted to gain under 4 meV more in the first or 8 meV in the second, and that gain is counted. One that runs out of steps may have up to 50 meV left. The size correction (after Kumagai and Oba) uses a static permittivity of 8.7 to 19.7 by axis. Of three sites it is on the one that is lowest at a charge of −1, by 0.84 and 0.92 eV in PBEsol. Its other charges were started only there, and on another site its levels may differ. Of the six sites that Se has, only three were calculated.", "VASP then ran DD-RSH-CAM on two of the defect's structures and on the perfect cell, with the atoms held. Those are the states that were stable in r²SCAN or might become so, and the hybrid hasn't tested any other charge. The valence-band top is the perfect cell's highest level, moved by r²SCAN's step from its k-point to the true top, and the gap of 1.6 eV is DD-RSH-CAM's by our DFT code. DD-RSH-CAM's share of exact exchange falls from 100% at short range to 12% at long range, which is the inverse of the crystal's electronic permittivity, and is half way between at 0.4 Å.", "As the Fermi level rises through the gap, the defect's charge goes from 0 to −1. (0/−1) lies 0.51 eV above the valence-band top and 1.08 eV below the conduction-band bottom. No positive state was found to be stable in the gap (but no starting structure put a second hole into the first one's distortion).", "Counting from the valence-band top, the study from r²SCAN+rVV10's energies, in HSE06's gap of 1.4 eV, has (0/−1) at 0.39 eV. That puts (0/−1) 1.01 eV below HSE06's conduction-band bottom. That study's energy at a charge of 0 isn't plain r²SCAN's, whose self-interaction tends to spread a carrier. The trapped hole's energy is taken from its orbital, as calculated in the same structure without that carrier.", "At a charge of −1, it has 2 Se at 2.43 Å and 1 In at 2.68 Å, where Se had 2 Se at 2.40 to 2.42 Å and 1 In at 2.77 Å. At a charge of 0, with one unpaired electron and 78% of the atoms' spin on three Se, it has 2 Se at 2.43 to 2.46 Å and 1 In at 2.68 Å, where Se had 2 Se at 2.40 to 2.42 Å and 1 In at 2.77 Å.", "At a charge of 0 a carrier has a wide orbital, which in so small a cell gains up to 0.19 eV too much by exchange with itself, so it may be bound that much less. With self-interaction taken out, the study in r²SCAN traps a hole 0.39 eV from the valence-band top, at a charge of 0. Methods can differ by half an eV or more on such a carrier, even on one structure.", "The remaining notes are on the crystal's structure and ground state.", "Another structure of this formula, one from Alexandria in space group P1 too but with its atoms arranged differently, lies 22 meV per atom below the crystal.", "At its size, the gap in r²SCAN+rVV10 is typically 20 to 40% too narrow, by our tests, and can be under half the real one."]}, "run_times": {"this_property": ["Our DFT code, r²SCAN DFPT permittivity and Born charges with their ground state (8 atoms, 96 k-points, further k-points of its own for the field's response): 89 s on 16 vCPUs (AMD EPYC).", "Our DFT code, RPA@r²SCAN dielectric matrix at one q-point with its ground state (8 atoms, 2 k-points, 958 empty bands, 150 eV screening cutoff): 24 s on 16 vCPUs (Intel Xeon).", "Our DFT code, DD-RSH-CAM single point (8 atoms, 72 k-points): 6.5 min on 16 vCPUs (Intel Xeon).", "Our DFT code, DD-RSH-CAM's screened stand-in single point with band energies (8 atoms, 72 k-points, bands at 5 k-points): 5.9 min on 16 vCPUs (Intel Xeon).", "Our DFT code, r²SCAN single point (8 atoms, 48 k-points): 16 s on 4 vCPUs (AMD EPYC).", "Our DFT code, r²SCAN single point (8 atoms, 180 k-points): 14 s on 16 vCPUs (AMD EPYC).", "Our DFT code, r²SCAN single point with band energies (8 atoms, 96 k-points, bands at 298 k-points): 22 s on 16 vCPUs (AMD EPYC).", "Our DFT code, r²SCAN single point with band energies (8 atoms, 96 k-points, bands at 22 k-points): 32 s on 4 vCPUs (AMD EPYC).", "Our DFT code, HSE06 single point with band energies (8 atoms, 72 k-points, bands at 5 k-points): 6.3 min on 16 vCPUs (Intel Xeon).", "Our DFT code, r²SCAN single point with band energies (8 atoms, 96 k-points, bands at 4 k-points): 28 s on 4 vCPUs (Intel Xeon).", "Our DFT code, r²SCAN DFPT Γ-point phonons, permittivity and Born charges with their ground state (8 atoms, 96 k-points, further k-points of its own for the field's response): 4.1 min on 16 vCPUs (Intel Xeon).", "pydefect, finite-size charge corrections, 25 runs: 2 to 3 s each on 4 vCPUs, summing to 59 s.", "Its runs, timed or not, include those on the perfect crystal, and the semilocal search for the defect's structures."]}}